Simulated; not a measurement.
{"material": "amorphous SiO₂/largely crystalline HfO₂ with an oxide layer of 75% Ge and 25% Th", "family": "dipole layers between amorphous silica and largely crystalline hafnia", "design": {"dopant": "Ge", "codopant": "Th", "share": 25}, "added_cations_1e14_per_cm2": {"Ge": 5.44, "Th": 1.81}, "method": "Learned potentials made this structure. NEP89 quenched the two films, and PET-MAD relaxed them, and then, with every mass set to 25 u, melted the middle of the stack at 5000 K, held it at 3200 K for 4.5 ps, cooled it to 1400 K in 9 ps and then to 100 K, and relaxed it. r²SCAN at 500 eV (PAW, Γ point, dipole correction) then relaxed it for up to 12 steps, towards 0.12 eV/Å. Atoms tagged 0 stayed where the potentials put them, and those tagged 2 moved as one body. The undoped stacks' and crystalline oxides' values were calculated beforehand in the DFT code, with the same PAW files. A threshold shift is the vacuum step of a blank, which is the same stack with a layer of HfO₂, less this stack's.", "check_against_measurements": "This method missed its check: for six elements, differences between mean shifts were 0.32 V off, where 0.25 was allowed and predicting no change gives 0.44. That supports a large change's direction, and not its size. The other quantities are unchecked. No measured shift was compared for Ge. No measured shift was compared for Th.", "limits": "There is no silicon channel, gate metal or fixed charge, and the layer was put at the interface by hand. The potentials have no explicit long-range electrostatics. PET-MAD's energies favour large dipoles more than r²SCAN's do, so it probably exaggerates differences between layers. The slab's free faces can set its gap. The melt's height is fixed by an assumed volume for each oxide, which the added thickness mostly repeats.", "note": "This is one small glass. Its step scatters from glass to glass by 0.6 to 1.2 V, depending on the layer, so only the mean of many is a prediction. A state's shares are as the DFT code divides it among the atoms, and another division would give other shares.", "zero_of_the_shifts": "The blank only adds HfO₂ to HfO₂, which should shift nothing, yet its vacuum step lies 0.26 ± 0.05 V from that of the stack with no layer, for an unknown cause. So the zero of these shifts is unsure by about that much, and those from the blank were mostly more negative than the measured ones. This layer's mean shift is negative from the blank and positive from the stack with no layer, so the calculation doesn't show which way it moves a threshold.", "threshold_shift_of_all_cells_V": {"mean": -0.106, "standard_error": 0.07, "cells": 124, "mean_from_the_stack_with_no_layer": 0.166}, "r2SCAN": {"vacuum_step_hafnia_less_silica_eV": -1.73, "slab_gap_eV": 4.191, "highest_filled_state_shares": {"O": 0.95, "Si": 0.0, "Hf": 0.03, "Th": 0.01, "Ge": 0.0}, "lowest_empty_state_shares": {"O": 0.5, "Si": 0.0, "Hf": 0.27, "Th": 0.01, "Ge": 0.21}, "threshold_shift_V": 0.18, "largest_force_left_eV_per_angstrom": 0.042, "dopants": {"Ge": {"effective_coordination_number": 4.09, "oxygen_bond_angstrom": 1.762, "share_of_its_oxygens_on_Si": 0.17, "share_of_its_oxygens_on_Hf": 0.61}, "Th": {"effective_coordination_number": 6.32, "oxygen_bond_angstrom": 2.367, "share_of_its_oxygens_on_Si": 0.0, "share_of_its_oxygens_on_Hf": 0.77}}, "Si_O_Si_bridges": 45, "oxygens_on_one_Si": 6, "O_O_bonds": 0}, "structure_from_the_learned_potentials": {"cell_angstrom": [10.5, 10.5, 29.0], "elements": "O O Si O O O O O O O Si O O O Si Si O O Si Si O O Si Si O O Si O Si Si O Si Si Si Si Si O Si Si O Si O Si O O O O O Si O O O O O O Si O O O O O O O Si O O Si O O O O O Hf O O Hf O O O O O Hf Hf Hf O Hf O O O O Hf O O O Hf O O Hf Hf O O O O O O O Hf O O O Hf Hf Hf O O O O O O O O Hf O O O Hf Hf Hf O Hf O Hf O O Hf O O O O Hf Hf Hf O O O O O O O O O Th O Th O O O O Ge Ge O Ge Ge O Ge O Ge O", "tags": "010111010010110100001001011111000111000000000101000011110111110111111000211212212211112222212211112211211212211121122121221121121222211211221221111111111111111111111111", "positions_angstrom": [[8.918, 8.432, 8.217], [3.421, 0.791, 11.776], [9.775, 1.052, 6.983], [8.006, 10.066, 9.946], [10.035, 8.421, 10.641], [5.712, 0.157, 10.823], [4.837, 8.443, 7.815], [4.638, 7.054, 16.349], [6.283, 1.078, 8.43], [0.777, 1.049, 6.396], [7.349, 7.364, 12.122], [5.702, 6.305, 5.386], [0.818, 0.074, 10.756], [4.958, 6.552, 9.802], [7.134, 6.383, 6.258], [0.251, 9.406, 11.706], [3.78, 4.45, 5.131], [2.109, 9.531, 5.271], [1.842, 8.138, 6.112], [5.511, 2.351, 7.785], [3.194, 7.083, 13.789], [2.535, 3.349, 7.085], [4.111, 5.93, 5.782], [7.969, 3.74, 10.257], [6.579, 3.515, 7.562], [1.488, 8.721, 12.482], [0.507, 1.316, 9.797], [4.073, 4.739, 11.487], [8.149, 9.828, 13.471], [8.663, 8.587, 9.794], [4.159, 5.885, 7.406], [8.142, 3.76, 7.284], [2.794, 3.078, 8.654], [10.404, 3.603, 11.893], [2.542, 5.084, 10.971], [2.811, 7.774, 12.36], [8.94, 2.442, 6.684], [2.239, 0.499, 5.969], [9.228, 8.556, 6.626], [8.087, 7.658, 5.857], [5.133, 6.892, 8.249], [8.111, 5.044, 6.259], [3.501, 2.99, 5.82], [4.367, 2.756, 8.854], [4.866, 2.257, 6.31], [10.45, 2.426, 10.796], [2.849, 6.98, 5.463], [6.558, 4.516, 10.44], [3.508, 9.333, 8.144], [3.264, 0.193, 7.25], [6.653, 6.576, 7.801], [2.259, 8.384, 7.681], [7.748, 7.437, 10.531], [2.454, 6.693, 11.185], [1.26, 4.493, 11.772], [4.218, 10.09, 11.055], [0.204, 7.961, 6.169], [2.432, 4.443, 9.481], [7.584, 2.148, 10.404], [8.409, 6.756, 13.238], [4.073, 8.716, 11.91], [5.456, 0.881, 16.548], [8.663, 4.085, 8.795], [6.909, 0.75, 9.909], [3.486, 9.78, 9.658], [7.148, 8.916, 12.558], [5.416, 5.514, 10.976], [1.877, 1.859, 9.15], [7.54, 0.77, 13.768], [9.102, 10.183, 6.374], [2.8, 1.732, 5.038], [9.939, 0.973, 8.603], [10.295, 8.061, 23.535], [5.054, 10.498, 20.244], [10.373, 5.251, 18.364], [6.795, 2.814, 23.538], [1.552, 5.176, 20.317], [1.548, 4.107, 23.91], [3.295, 1.338, 22.148], [6.362, 3.03, 18.056], [10.293, 9.313, 21.952], [3.295, 2.812, 23.536], [5.096, 1.375, 18.574], [10.327, 9.108, 19.799], [0.884, 2.464, 16.167], [8.744, 6.423, 18.232], [8.545, 1.668, 23.962], [3.295, 6.589, 22.15], [6.796, 6.588, 22.15], [8.544, 9.357, 23.91], [8.545, 5.476, 22.437], [8.653, 10.401, 20.397], [10.296, 6.591, 22.146], [1.544, 1.666, 23.96], [3.368, 5.765, 15.299], [3.452, 2.521, 18.18], [3.566, 10.428, 18.216], [10.214, 3.796, 19.827], [3.295, 8.062, 23.537], [5.045, 1.666, 23.961], [1.539, 10.41, 20.175], [1.461, 7.886, 20.071], [10.294, 1.34, 22.149], [2.276, 4.31, 14.568], [9.812, 2.412, 18.328], [5.046, 6.916, 23.962], [4.967, 6.736, 18.525], [6.794, 9.312, 21.953], [10.294, 4.063, 21.955], [6.037, 6.414, 12.186], [6.228, 1.693, 14.884], [6.73, 9.223, 19.745], [6.796, 8.061, 23.537], [1.861, 6.519, 16.486], [3.35, 5.3, 18.419], [5.041, 4.107, 23.91], [8.542, 4.108, 23.912], [7.234, 3.304, 15.528], [6.795, 1.339, 22.15], [7.095, 0.515, 18.62], [8.547, 6.916, 23.962], [5.045, 0.226, 22.437], [8.486, 7.982, 19.484], [5.061, 2.712, 20.179], [3.295, 4.062, 21.952], [3.289, 3.786, 19.795], [6.722, 3.969, 19.87], [1.544, 0.226, 22.434], [5.157, 5.297, 20.211], [5.045, 5.476, 22.437], [5.044, 9.356, 23.91], [8.544, 0.227, 22.437], [6.795, 4.061, 21.954], [6.067, 8.482, 17.968], [3.279, 9.178, 19.872], [1.543, 9.357, 23.908], [1.468, 2.75, 19.761], [8.341, 2.62, 20.179], [3.295, 9.311, 21.952], [10.295, 2.812, 23.538], [1.652, 6.416, 18.681], [1.544, 5.477, 22.437], [1.544, 6.916, 23.962], [4.808, 4.487, 15.983], [10.381, 3.127, 13.448], [4.838, 2.429, 13.735], [9.629, 9.899, 12.789], [6.78, 5.464, 18.003], [5.058, 7.954, 20.161], [4.498, 10.37, 14.328], [2.064, 1.441, 14.028], [4.318, 9.258, 16.279], [8.168, 9.028, 14.915], [1.435, 1.292, 17.886], [0.049, 7.682, 14.818], [1.891, 9.46, 16.304], [9.976, 10.455, 18.336], [8.973, 4.268, 11.445], [8.694, 1.186, 19.056], [6.322, 4.183, 16.708], [3.237, 7.851, 18.338], [0.93, 8.029, 16.26], [8.819, 7.396, 14.821], [8.445, 6.502, 16.251], [1.256, 2.917, 14.543], [0.047, 7.797, 17.854], [3.664, 1.164, 13.45], [8.468, 5.223, 20.112]]}, "structure_after_r2SCAN": {"cell_angstrom": [10.5, 10.5, 29.0], "elements": "O O Si O O O O O O O Si O O O Si Si O O Si Si O O Si Si O O Si O Si Si O Si Si Si Si Si O Si Si O Si O Si O O O O O Si O O O O O O Si O O O O O O O Si O O Si O O O O O Hf O O Hf O O O O O Hf Hf Hf O Hf O O O O Hf O O O Hf O O Hf Hf O O O O O O O Hf O O O Hf Hf Hf O O O O O O O O Hf O O O Hf Hf Hf O Hf O Hf O O Hf O O O O Hf Hf Hf O O O O O O O O O Th O Th O O O O Ge Ge O Ge Ge O Ge O Ge O", "tags": "010111010010110100001001011111000111000000000101000011110111110111111000211212212211112222212211112211211212211121122121221121121222211211221221111111111111111111111111", "positions_angstrom": [[8.918, 8.432, 8.217], [3.381, 0.928, 11.663], [9.775, 1.052, 6.983], [7.986, 10.107, 9.934], [9.988, 8.47, 10.645], [5.688, 0.213, 10.83], [4.837, 8.443, 7.815], [4.538, 7.303, 16.282], [6.283, 1.078, 8.43], [0.777, 1.049, 6.396], [7.276, 7.446, 12.091], [5.702, 6.305, 5.386], [0.759, 0.152, 10.784], [4.93, 6.586, 9.801], [7.134, 6.383, 6.258], [0.17, 9.48, 11.705], [3.78, 4.45, 5.131], [2.109, 9.531, 5.271], [1.842, 8.138, 6.112], [5.511, 2.351, 7.785], [3.124, 7.21, 13.738], [2.535, 3.349, 7.085], [4.111, 5.93, 5.782], [7.921, 3.783, 10.24], [6.579, 3.515, 7.562], [1.413, 8.791, 12.463], [0.483, 1.374, 9.795], [4.021, 4.799, 11.487], [8.039, 9.946, 13.424], [8.63, 8.625, 9.78], [4.159, 5.885, 7.406], [8.142, 3.76, 7.284], [2.794, 3.078, 8.654], [10.35, 3.712, 11.83], [2.51, 5.156, 10.93], [2.744, 7.871, 12.303], [8.94, 2.442, 6.684], [2.239, 0.499, 5.969], [9.228, 8.556, 6.626], [8.087, 7.658, 5.857], [5.133, 6.892, 8.249], [8.111, 5.044, 6.259], [3.501, 2.99, 5.82], [4.367, 2.756, 8.854], [4.866, 2.257, 6.31], [10.42, 2.53, 10.741], [2.849, 6.98, 5.463], [6.501, 4.545, 10.414], [3.508, 9.333, 8.144], [3.264, 0.193, 7.25], [6.653, 6.576, 7.801], [2.259, 8.384, 7.681], [7.684, 7.501, 10.508], [2.431, 6.775, 11.13], [1.212, 4.594, 11.723], [4.181, 10.177, 11.031], [0.204, 7.961, 6.169], [2.432, 4.461, 9.46], [7.554, 2.188, 10.416], [8.359, 6.86, 13.187], [4.009, 8.827, 11.911], [5.351, 1.15, 16.429], [8.663, 4.085, 8.795], [6.891, 0.788, 9.916], [3.467, 9.801, 9.645], [7.049, 8.994, 12.536], [5.376, 5.548, 10.976], [1.871, 1.871, 9.152], [7.434, 0.897, 13.7], [9.102, 10.183, 6.374], [2.8, 1.732, 5.038], [9.939, 0.973, 8.603], [10.182, 8.373, 23.417], [4.938, 10.806, 20.126], [10.274, 5.551, 18.273], [6.681, 3.125, 23.419], [1.462, 5.48, 20.206], [1.434, 4.418, 23.791], [3.182, 1.65, 22.03], [6.262, 3.313, 17.94], [10.18, 9.624, 21.833], [3.182, 3.124, 23.417], [4.986, 1.669, 18.444], [10.209, 9.408, 19.693], [0.768, 2.622, 16.054], [8.641, 6.712, 18.154], [8.432, 1.979, 23.844], [3.182, 6.901, 22.032], [6.683, 6.9, 22.031], [8.43, 9.668, 23.791], [8.432, 5.788, 22.319], [8.545, 10.719, 20.287], [10.182, 6.902, 22.028], [1.43, 1.977, 23.842], [3.275, 5.966, 15.272], [3.339, 2.811, 18.077], [3.461, 10.71, 18.092], [10.106, 4.095, 19.717], [3.182, 8.374, 23.418], [4.931, 1.978, 23.843], [1.434, 10.716, 20.046], [1.34, 8.189, 19.96], [10.181, 1.651, 22.031], [2.161, 4.522, 14.564], [9.714, 2.713, 18.233], [4.932, 7.228, 23.843], [4.866, 7.017, 18.42], [6.681, 9.623, 21.835], [10.181, 4.375, 21.837], [5.99, 6.462, 12.176], [6.154, 1.924, 14.765], [6.626, 9.525, 19.627], [6.683, 8.373, 23.418], [1.758, 6.794, 16.412], [3.245, 5.579, 18.283], [4.927, 4.418, 23.792], [8.428, 4.42, 23.793], [7.172, 3.526, 15.417], [6.682, 1.651, 22.032], [6.987, 0.814, 18.507], [8.434, 7.227, 23.844], [4.932, 0.537, 22.318], [8.375, 8.291, 19.391], [4.961, 3.01, 20.063], [3.181, 4.374, 21.833], [3.187, 4.083, 19.677], [6.608, 4.259, 19.753], [1.43, 0.538, 22.316], [5.039, 5.596, 20.099], [4.931, 5.788, 22.319], [4.931, 9.668, 23.792], [8.43, 0.539, 22.318], [6.681, 4.373, 21.835], [5.956, 8.781, 17.861], [3.184, 9.474, 19.759], [1.43, 9.668, 23.789], [1.36, 3.058, 19.652], [8.219, 2.922, 20.065], [3.182, 9.622, 21.834], [10.182, 3.124, 23.419], [1.549, 6.717, 18.576], [1.431, 5.788, 22.319], [1.43, 7.228, 23.844], [4.762, 4.715, 15.854], [10.29, 3.275, 13.389], [4.8, 2.666, 13.569], [9.527, 9.993, 12.754], [6.68, 5.739, 17.906], [4.962, 8.257, 20.058], [4.435, 10.619, 14.216], [2.023, 1.7, 13.859], [4.214, 9.516, 16.18], [8.068, 9.169, 14.875], [1.342, 1.563, 17.825], [-0.046, 7.886, 14.725], [1.801, 9.707, 16.183], [9.864, 10.749, 18.228], [8.911, 4.358, 11.406], [8.585, 1.488, 18.935], [6.282, 4.452, 16.579], [3.14, 8.134, 18.251], [0.822, 8.291, 16.153], [8.738, 7.546, 14.751], [8.344, 6.658, 16.172], [1.174, 3.114, 14.461], [-0.079, 8.09, 17.737], [3.623, 1.402, 13.307], [8.359, 5.532, 20.006]]}, "run_times": ["melt and quench of 2 cells with the learned potential PET-MAD, 64 runs (168 atoms): 2,076 to 5,942 s each on 4 vCPUs (AMD EPYC, Intel Xeon).", "r²SCAN relaxation, 127 runs (168 atoms): 163 to 1,431 s each on 16 vCPUs (AMD EPYC, Intel Xeon).", "HSE06 single point, 4 runs (168 atoms): 518 to 877 s each on 16 vCPUs (AMD EPYC, Intel Xeon)."]}